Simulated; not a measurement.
{"formula": "Cs3Cu2Cl5", "space_group": "Pnma", "property": "effective masses", "method": {"name": "r²SCAN+rVV10 without spin–orbit coupling or phonons, as the bare bands' conductivity masses, averaged over each edge's carriers at 300 K", "program": "The DFT code and BoltzTraP2 26.3.1", "known_error": "We have no test on bands as narrow as its holes', whose masses depend strongly on the functional, and whose real carriers often hop as small polarons, while in our tests the electrons' masses of 12 semiconductors were 8% off HSE06's."}, "notes": ["A carrier's mass is the harmonic mean over directions.", "The distance to the next band is the least at one k-point, among the states within 0.1 eV of the edge.", "A density-of-states mass gives the effective density of states at 300 K, and can lie under the conductivity mass where a band isn't parabolic.", "Spin–orbit coupling splits a degenerate valence top, and can make the holes' density-of-states mass lighter.", "Values are capped at 50 mₑ. A heavier mass is only rough, and the interpolation's noise can make it far too light.", "Coordinates of k are in the reciprocal axes of the conventional cell.", "The remaining notes are on the crystal's structure and ground state.", "r²SCAN binds monovalent Cu in halides too weakly against divalent Cu and the metal, by 0.3 to 0.5 eV for each Cu atom in our tests against measurement. So it makes the real CuCl, CuBr and CuI unstable, and halides with less Cu too stable.", "r²SCAN+rVV10 puts Cu's and Ag's filled d levels too high, so such a compound's gap is typically 1 to 2 eV too narrow, and can close."], "caution": "Some of these results are doubtful; see the notes after them.", "structure": {"cell": {"a": 9.154, "b": 10.459, "c": 12.788}, "sites": [["Cs", "4c", 0.1011, 0.25, 0.0486], ["Cs", "8d", 0.0402, 0.5116, 0.3182], ["Cu", "4c", 0.202, 0.25, 0.4435], ["Cu", "4c", 0.2627, 0.25, 0.6315], ["Cl", "4c", 0.1773, 0.25, 0.7928], ["Cl", "4c", 0.3018, 0.25, 0.2858], ["Cl", "4c", 0.4686, 0.25, 0.0091], ["Cl", "8d", 0.191, 0.564, 0.051]], "relaxed_in": "r²SCAN+rVV10", "starting_structure": "a measured one from the Crystallography Open Database"}, "values": {"electron_mass_mₑ": 0.43, "electron_masses_by_direction_mₑ": {"along b": 0.41, "along c": 0.43, "along a": 0.45}, "electron_density_of_states_mass_mₑ": 0.42, "effective_density_of_conduction_states_at_300_K_per_cm3": 6.9e+18, "conduction_bottom_at": "Γ", "distance_to_the_next_conduction_band_eV": 0.77, "hole_mass_mₑ": "over 50", "hole_masses_by_direction_mₑ": {"along b": 38, "along c": "over 50", "along a": "over 50"}, "hole_density_of_states_mass_mₑ": 21, "effective_density_of_valence_states_at_300_K_per_cm3": 2.4e+21, "valence_top_at": "zone-boundary point k = (0.5, 0, 0.5)", "distance_to_the_next_valence_band_eV": 0.0}, "ground_state": {"method": "r²SCAN+rVV10", "program": "dft", "energy_above_hull_meV_per_atom": 9, "magnetic_order": "none"}, "notes_on_the_results": {"notes": ["The valence band comes within 0.02 eV of its top at Γ too.", "Holes, whose edge lies at the zone-boundary point k = (0.5, 0, 0.5): 37.5 mₑ along b, 85 along c and 110 along a, with a harmonic mean of 63. Their band comes within 0.02 eV of that edge at Γ, where the gap counts as direct. Their density-of-states mass, with all bands and valleys, is 20.7 mₑ. Two bands meet at the edge, to within 5 meV.", "A check of the slopes at some points suggests that the interpolation makes the holes about 9% too heavy.", "The remaining notes are on the crystal's structure and ground state.", "The crystal's relaxation moved far from the starting structure."]}, "run_times": {"this_property": ["r²SCAN+rVV10 single point with band energies, 7 runs (40 atoms, 8 k-points): from 9 s (bands at 1 k-point) to 3.1 min (bands at 320 k-points) on 16 vCPUs (AMD EPYC), summing to 8.0 min.", "BoltzTraP2, band interpolation and Boltzmann transport (40 atoms, 18 bands, 162 irreducible k-points): 8 s on 4 vCPUs (AMD EPYC).", "Together these used 2.1 vCPU-hours."]}}